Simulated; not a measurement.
{"formula": "CoMnO3", "space_group": "R-3", "property": "electric field gradients and quadrupole couplings", "method": {"name": "r²SCAN+U (U = 2.3 eV on Co and 1.7 eV on Mn)", "program": "dft", "known_error": "In our tests on 74 crystals, none a known magnet or with a U, 83 quadrupole couplings lay typically 10% from the measured ones, but small ones can be far off, and in four salts with nearly degenerate d orbitals Fe's Mössbauer splittings were mostly 1.6 to 3 times too large."}, "notes": ["The gradients are for atoms at rest. Vzz is the tensor's principal value of largest size. A coupling is the size of eQVzz/h, for the isotope's tabulated quadrupole moment Q (Stone, IAEA, INDC(NDS)-0833, 2021).", "The gradients are those of the magnetic state, whose order, uneven filling of the orbitals or slight distortion can give a site a gradient or an asymmetry that the structure's symmetry forbids. Where it makes a site's atoms differ, the largest is given. An NQR line leaves out the hyperfine field of that order, which would split it.", "The remaining notes are on the crystal's structure and ground state.", "In our tests on oxides, the gap in r²SCAN with a U missed measured ones by 0.5 eV on average, and was about as often too wide as too narrow.", "r²SCAN+U can choose the wrong magnetic order, or give one to a crystal that really has none."], "caution": "The crystal's structure or ground state is in some doubt; see the notes after the results.", "structure": {"cell": {"a": 4.942, "c": 13.745}, "sites": [["Co", "6c", 0, 0, 0.139], ["Mn", "6c", 0, 0, 0.3421], ["O", "18f", 0.0167, 0.3729, 0.9229]], "relaxed_in": "r²SCAN+U (U = 2.3 eV on Co and 1.7 eV on Mn)", "starting_structure": "a calculated one from the Materials Project"}, "values": {"sites": {"Co": {"Vzz_1e21_V_per_m2": 10.7, "asymmetry": 0.0, "Vzz_axis": "along c", "isotope": "59Co", "quadrupole_coupling_size_MHz": 109, "highest_NQR_line_MHz": 23.3}, "Mn": {"Vzz_1e21_V_per_m2": 0.91, "asymmetry": 0.0, "isotope": "55Mn", "quadrupole_coupling_size_MHz": 7.3, "highest_NQR_line_MHz": 2.19}, "O": {"Vzz_1e21_V_per_m2": -6.58, "asymmetry": 0.12, "isotope": "17O", "quadrupole_coupling_size_MHz": 4.07, "highest_NQR_line_MHz": 1.22}}}, "ground_state": {"method": "r²SCAN+U", "program": "dft", "energy_above_hull_meV_per_atom": 0, "magnetic_order": "ferrimagnetic"}, "notes_on_the_results": {"notes": ["By Löwdin's projections, Co's d orbitals hold 7.22 electrons, and dxy + dx²−y² − (dxz + dyz)/2 − dz² is +0.34, with z along the axis of Vzz. These counts move charge from anions to cations, so they compare only between sites with like neighbours, and to about 0.03 electron. A positive imbalance makes Vzz more positive, but uneven p orbitals, which aren't counted, often outweigh it.", "The remaining notes are on the crystal's structure and ground state.", "The electrons with a U may settle in several states, and this is the lowest that a search found in this cell."]}, "run_times": {"this_property": ["r²SCAN+U single point with electric field gradients (10 atoms, 432 k-points, spin-polarised): 50 s on 4 vCPUs (AMD EPYC).", "r²SCAN+U single point (10 atoms, 432 k-points, spin-polarised): 22 s on 4 vCPUs (AMD EPYC).", "Together these used 4.8 vCPU-minutes."]}}